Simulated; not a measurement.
{"formula": "Sr4YTe5", "space_group": "I4/m", "property": "optical response and colour of a metal", "method": {"name": "r²SCAN+rVV10", "program": "dft", "known_error": "In our tests on 21 metals, its reflectance near 633 nm missed the measured one by 4 percentage points in the median, but by 19 to 28 in copper, TiN and AuAl₂, and in an earlier test by 38 in VN."}, "notes": ["The spectrum is that of independent particles, without local fields or spin–orbit coupling. The free electrons' damping isn't calculated, but taken as 0.1 eV. The transitions between bands are smeared by 0.1 eV, and their lifetimes, which would smooth peaks and dips, are left out.", "A reflectance is a flat surface's at normal incidence, and the colour is that of its mirror reflection in daylight. They and ε are means over polarisations. The film is free-standing and has that mean ε, and the sunlight is AM1.5G. The sphere is far smaller than the wavelength, and a value for a range is a mean over photon energy.", "The lowest plasmon is taken as the first energy at which ε₁ rises through zero with an ε₂ under 2, or under 5 if that zero is sharp. The strongest peak of energy loss can lie far higher."], "structure": {"cell": {"a": 10.327, "c": 6.536}, "sites": [["Sr", "8h", 0.1992, 0.4046, 0], ["Y", "2a", 0, 0, 0], ["Te", "2b", 0, 0, 0.5], ["Te", "8h", 0.0967, 0.7125, 0]], "relaxed_in": "r²SCAN+rVV10", "starting_structure": "a calculated one from the Alexandria database"}, "values": {"unscreened_plasma_energy_of_free_electrons_eV": 2.43, "least_unscreened_plasma_energy_over_polarisations_eV": 2.3, "polarisation_of_plasmon_and_onset": "along c", "lowest_plasmon_eV": 1.1, "interband_onset_eV": null, "width_of_clear_window_above_plasmon_eV": 1.68, "reflectance_percent": {"450 nm": 23, "550 nm": 17, "633 nm": 14, "650 nm": 14}, "permittivity_at_633_nm": {"ε1": 4.8, "ε2": 0.42}, "interband_ε2": {"0.5 eV": 2.4, "0.75 eV": 1.7, "1 eV": 0.89, "1.25 eV": 0.61, "1.5 eV": 0.48, "2 eV": 0.33, "3 eV": 2.7, "5 eV": 6.4}, "colour_CIELAB": {"L*": 48, "a*": 0, "b*": -12, "C*": 12}, "sunlight_absorbed_by_an_opaque_piece_percent": 77, "daylight_through_a_10_nm_film_percent": 90, "width_of_hyperbolic_range_eV": 0.0, "absorption_of_a_small_sphere_in_water_um2_per_um3": {"400 to 700 nm": 1.8, "700 to 1350 nm": 7.1}, "mean_interband_ε2_from_800_to_2500_nm": 1.1}, "ground_state": {"method": "r²SCAN+rVV10", "program": "dft", "energy_above_hull_meV_per_atom": 40, "magnetic_order": "none"}, "notes_on_the_results": {"notes": ["The free electrons' plasma energy is 2.43 eV (2.3 across c and 2.7 along c). The plasmon is given for light polarised along c, where the crystal conducts best. With the transitions between bands, the lowest plasmon lies at 1.10 eV, where that polarisation's ε₁ rises through zero and ε₂, with the free electrons' part, is 0.71. By axis, the lowest plasmons are: 1.08 eV across c and 1.10 eV along c.", "Up to 8 eV, the mean ε₂ of the transitions between bands has a local peak of 8.3 at 5.6 eV. For light polarised along c, the ε₂ of the transitions between bands is already over 1 at 0.3 eV, the lowest energy that is looked at, so no onset is given. But it falls under 1 higher up. Counting only energies below 5 eV, it stays there longest from 0.47 eV, and that stretch ends at 2.78 eV. It stays under 1 from the plasmon up to 2.78 eV, which is a clear window of 1.68 eV.", "Between 0.5 and 5 eV, a small sphere of it in water absorbs with its most prominent peak at 0.89 eV, where its cross-section for each volume is 52 μm² per μm³ and ε is −3.4 + 1.2i for the polarisation that absorbs most. The sphere's plasmon needs ε₁ near −3.5 and a small ε₂.", "From 6.52 eV to 6.64 eV, ε₁ is negative for one polarisation and positive for another. But to count as hyperbolic it has to be larger in size than ε₂ in both, and no such range is 0.05 eV wide. Within that stretch it comes nearest at 6.56 eV, where ε is 0.15 + 7.4i across c and −0.18 + 7.5i along c."]}, "run_times": {"this_property": ["r²SCAN+rVV10 single point with independent-particle optics (10 atoms, 180 k-points, 90-point k-mesh for the optics, 185 bands, k·p interpolation between the k-points): 96 s on 4 vCPUs (AMD EPYC)."]}}